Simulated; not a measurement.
{"formula": "KLi2CeI6", "space_group": "R3", "property": "effective masses", "method": {"name": "r²SCAN+U without spin–orbit coupling or phonons, as the bare bands' conductivity masses, averaged over each edge's carriers at 300 K", "program": "The DFT code and BoltzTraP2 26.3.1"}, "notes": ["A carrier's mass is the harmonic mean over directions.", "The distance to the next band is the least at one k-point, among the states within 0.1 eV of the edge.", "A density-of-states mass is that of one band with both spins which would hold as many carriers.", "Spin–orbit coupling on its heavy atoms can change the masses markedly.", "The moments are held in their order, which a real crystal may have lost at 300 K. Another order, even of nearly the same energy, can halve or double a heavy mass.", "Values are capped at 50 mₑ. A heavier mass is only rough, and the interpolation's noise can make it far too light.", "These masses can depend strongly on the U, and with the same U two codes differed by a quarter in one of our tests. Real carriers in such a crystal may hop as small polarons, which are left out.", "Coordinates of k are in the reciprocal axes of the conventional cell.", "The remaining notes are on the crystal's structure and ground state.", "In our tests on UO₂, CeO₂ and CeF₃, the gap in r²SCAN+U was about 1 to 3 eV too narrow (against the measured gaps in Chen and Kaltsoyannis, J. Phys. Chem. C 126, 11426, 2022; Lukens et al., Chemical Science, 2023; and Itoh et al., Journal of Luminescence, 2009).", "r²SCAN+U can choose the wrong magnetic order, or give one to a crystal that really has none."], "caution": "Some of these results are doubtful; see the notes after them.", "values": {"electron_mass_mₑ": "over 50", "electron_masses_by_direction_mₑ": {"in the ab plane": "over 50", "along c": "over 50"}, "electron_density_of_states_mass_mₑ": 35, "effective_density_of_conduction_states_at_300_K_per_cm3": 5.2e+21, "conduction_bottom_at": "zone-boundary point k = (0, 0.5, 1)", "distance_to_the_next_conduction_band_of_its_spin_eV": 0.0, "distance_to_the_conduction_bottom_of_the_other_spin_eV": 0.88, "hole_mass_mₑ": "over 50", "hole_masses_by_direction_mₑ": {"in the ab plane": "over 50", "along c": "over 50"}, "hole_density_of_states_mass_mₑ": 20, "effective_density_of_valence_states_at_300_K_per_cm3": 2.3e+21, "valence_top_at": "zone-boundary point k = (0.5, 0, 0.5)", "distance_to_the_next_valence_band_of_its_spin_eV": 0.45, "distance_to_the_valence_top_of_the_other_spin_eV": 0.45}, "structure": {"cell": {"a": 7.947, "c": 21.594}, "sites": [["K", "3a", 0, 0, 0], ["Li", "3a", 0, 0, 0.1997], ["Li", "3a", 0, 0, 0.7056], ["Ce", "3a", 0, 0, 0.5143], ["I", "9b", 0.0019, 0.354, 0.4461], ["I", "9b", 0.0685, 0.7311, 0.2759]], "relaxed_in": "r²SCAN+U (U = 1 eV on Ce)", "starting_structure": "a calculated one from the Alexandria database"}, "ground_state": {"method": "r²SCAN+U", "program": "dft", "energy_above_hull_meV_per_atom": 41, "magnetic_order": "ferromagnetic", "kind_of_order_is_decided_in_this_method": false}, "notes_on_the_results": {"notes": ["Electrons, whose edge lies at the zone-boundary point k = (0, 0.5, 1): 460 mₑ in the ab plane and 940 along c, with a harmonic mean of 550. Their density-of-states mass, that of one band with both spins which would hold as many carriers as all their valleys do, is 35.2 mₑ. At the edge's own wavevector, the next band of its spin lies 0.01 eV higher. Among the states within 0.1 eV of the edge, that vertical distance falls to zero. The other spin's edge lies about 0.88 eV higher.", "The valence band comes within 0.02 eV of its top at the zone-boundary point k = (0, 0.5, 1) too.", "Holes, whose edge lies at the zone-boundary point k = (0.5, 0, 0.5): 2000 mₑ in the ab plane and 59000 along c, with a harmonic mean of 2900. Their band comes within 0.02 eV of that edge at the zone-boundary point k = (0, 0.5, 1), where the gap counts as direct. Their density-of-states mass, that of one band with both spins which would hold as many carriers as all their valleys do, is 20.5 mₑ. At the edge's own wavevector, the next band of its spin lies 0.50 eV lower. Among the states within 0.1 eV of the edge, that vertical distance falls to about 0.45 eV. The other spin's edge lies about 0.45 eV lower.", "HSE06 puts the conduction bottom at zone-boundary point k = (0.5, 0, 0.5), so the electrons' masses may differ from these.", "HSE06 puts the valence top at Γ, so the holes' masses may differ from these.", "The gap of these bands, 2.11 eV, is well under HSE06's, 4.16, so their edges may be other states than the real ones, or have other shapes.", "The conduction band may be cerium's 4f, which r²SCAN misplaces.", "The remaining notes are on the crystal's structure and ground state.", "The competing phase LiI in space group P6_3mc has its ions in tetrahedra, and isn't the usual form, which is rock salt.", "The magnetic order is undecided, since the lowest states are too close to rank with confidence. The spins lie 7.9 Å or more apart and hardly couple, so they would be paramagnetic at all but the lowest temperatures."], "on_the_method": {"known_error": "We have no test on magnets or on bands as narrow as its electrons' and holes', whose masses depend strongly on the functional and the U, and whose real carriers often hop as small polarons."}}, "run_times": {"this_property": ["r²SCAN+U single point with band energies, 5 runs (10 atoms, 128 k-points, spin-polarised): from 48 s (bands at 2 k-points) to 3.1 min (bands at 320 k-points) on 16 vCPUs (Intel Xeon), summing to 8.8 min.", "BoltzTraP2, band interpolation and Boltzmann transport (10 atoms, 8 bands, 34 irreducible k-points): 5 s on 4 vCPUs (Intel Xeon).", "Together these used 2.3 vCPU-hours."]}}